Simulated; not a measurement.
{"formula": "Ba2CaLa", "space_group": "P4mm", "property": "optical response and colour of a metal", "method": {"name": "r²SCAN", "program": "dft", "known_error": "In our tests on 21 metals, its reflectance near 633 nm missed the measured one by 4 percentage points in the median, but by 19 to 28 in copper, TiN and AuAl₂, and in an earlier test by 38 in VN."}, "notes": ["The spectrum is that of independent particles, without local fields or spin–orbit coupling. The free electrons' damping isn't calculated, but taken as 0.1 eV. The transitions between bands are smeared by 0.1 eV, and their lifetimes, which would smooth peaks and dips, are left out.", "A reflectance is a flat surface's at normal incidence, and the colour is that of its mirror reflection in daylight. They and ε are means over polarisations. The film is free-standing and has that mean ε, and the sunlight is AM1.5G. The sphere is far smaller than the wavelength, and a value for a range is a mean over photon energy.", "These are the figures of the magnetic order that is given, and can change much with that order. The plasma energy and colour can be far off if the moments are false. r²SCAN misplaces the f levels of La, so the transitions from or to them are unreliable.", "The lowest plasmon is taken as the first energy at which ε₁ rises through zero with an ε₂ under 2, or under 5 if that zero is sharp. The strongest peak of energy loss can lie far higher.", "The remaining notes are on the crystal's structure and ground state.", "r²SCAN can give a metal moments that are too large, or that the real one lacks, and can choose the wrong order."], "structure": {"cell": {"a": 4.439, "c": 10.753}, "sites": [["Ba", "1a", 0, 0, 0], ["Ba", "1b", 0.5, 0.5, 0.3265], ["Ca", "1a", 0, 0, 0.5721], ["La", "1b", 0.5, 0.5, 0.7594]], "relaxed_in": "r²SCAN", "starting_structure": "a calculated one from the Alexandria database"}, "values": {"unscreened_plasma_energy_of_free_electrons_eV": 1.2, "polarisation_of_plasmon_and_onset": "none, as they are those of the mean ε", "lowest_plasmon_eV": 7.67, "interband_onset_eV": null, "reflectance_percent": {"450 nm": 52, "550 nm": 57, "633 nm": 56, "650 nm": 56}, "permittivity_at_633_nm": {"ε1": -5.4, "ε2": 11}, "interband_ε2": {"0.5 eV": 70, "0.75 eV": 43, "1 eV": 31, "1.25 eV": 22, "1.5 eV": 17, "2 eV": 11, "3 eV": 4.4, "5 eV": 2.1}, "plasmonic_quality_−ε1/ε2_at_633_nm": 0.48, "colour_CIELAB": {"L*": 80, "a*": -3, "b*": 5, "C*": 6}, "sunlight_absorbed_by_an_opaque_piece_percent": 42, "daylight_through_a_10_nm_film_percent": 43, "width_of_hyperbolic_range_eV": 0.0, "absorption_of_a_small_sphere_in_water_um2_per_um3": {"400 to 700 nm": 42, "700 to 1350 nm": 7.7}, "mean_interband_ε2_from_800_to_2500_nm": 34}, "ground_state": {"method": "r²SCAN", "program": "dft", "energy_above_hull_meV_per_atom": 82, "magnetic_order": "ferromagnetic"}, "notes_on_the_results": {"notes": ["The mean ε₁ first rises through zero at 0.10 eV, but with an ε₂ of 73 that is too damped to count as a plasmon. The lowest zero that is sharp, or has little loss, is the plasmon at 7.67 eV. By axis, the lowest plasmons are: 7.66 eV (a zero at 4.04 eV is too damped) across c and 7.71 eV (a zero at 0.12 eV is too damped) along c.", "Up to 8 eV, the mean ε₂ of the transitions between bands has local peaks of 69 at 0.5 eV and 3.7 at 4.3 eV. It is already over 1 at 0.3 eV, the lowest energy that is looked at, so no onset is given. A clear window, in which it stays under 1 just above the plasmon, is looked for only where the plasmon lies under 5 eV.", "At 633 nm, depending on the polarisation, it reflects 55% across c and 59% along c, a contrast of 3 points by the unrounded values.", "Between 0.5 and 5 eV, a small sphere of it in water absorbs with its most prominent peak at 4.48 eV, where its cross-section for each volume is 112 μm² per μm³ and ε is −1.5 + 2.3i. The sphere's plasmon needs ε₁ near −3.5 and a small ε₂.", "From 0.63 eV to 0.81 eV, ε₁ is negative for one polarisation and positive for another, and that is the widest of several such stretches. But to count as hyperbolic it has to be larger in size than ε₂ in both, and no such range is 0.05 eV wide. Within that stretch it comes nearest at 0.70 eV, where ε is −4.9 + 48i across c and 5.6 + 50i along c."]}, "run_times": {"this_property": ["r²SCAN single point with independent-particle optics (4 atoms, 1,024 k-points, 103 bands, k·p interpolation between the k-points, spin-polarised): 5.8 min on 4 vCPUs (Intel Xeon)."]}}